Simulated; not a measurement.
{"formula": "WCoP", "space_group": "Pnma", "property": "surface energy and work function", "of": {"face": "(1 0 0)", "termination": "W, with Co at 0.61 Å beneath it as cut"}, "method": {"name": "r²SCAN on a slab", "program": "dft", "known_error": "In our r²SCAN tests, work functions were 0.2 eV too low on average and up to 0.7 (37 faces of 16 crystals), and five elements' mean surface energies within 21% of measurement; compounds' are untested."}, "notes": ["The slab has no spin, so any moment that Co would take up at the face is left out.", "The surface stress is rough: in our test on one face of a metal, it went from 0.8 to 1.9 N/m with the mesh and the thickness.", "The cut breaks 24.1 W–Co (2.75 to 2.76 Å), 16.0 W–P (2.57 Å), 16.0 W–W (2.95 to 3.08 Å), 8.0 Co–Co (2.63 Å) and 8.0 Co–P (2.16 Å) bonds per nm², for the two new faces together.", "The slab is bare and stoichiometric. A learned potential (PET-OMat) chose its cut and starting positions, from which r²SCAN relaxed it. A reconstruction may have been missed, and no other thickness was tried.", "The values leave out spin–orbit coupling.", "The remaining notes are on the crystal's structure and ground state.", "r²SCAN puts the magnetic metals Cr, Fe and Co too low in energy beside many of their compounds, so one that has been made can seem unstable, most of all where that element is among its competing phases."], "caution": "Some of these results are doubtful; see the notes after them.", "structure": {"cell": {"a": 5.751, "b": 3.732, "c": 6.679}, "sites": [["W", "4c", 0.0333, 0.25, 0.1682], ["Co", "4c", 0.1396, 0.25, 0.569], ["P", "4c", 0.2681, 0.25, 0.8786]], "relaxed_in": "r²SCAN", "starting_structure": "a calculated one from the Materials Project", "slab": {"atoms": 48, "thickness_A": 11.5, "surface_cell": {"a": 6.68, "b": 7.46, "gamma": 90.0}}}, "values": {"surface_energy_J_per_m2": 2.34, "work_function_eV": 4.22, "tensile_surface_stress_averaged_over_directions_N_per_m": 2.2, "outer_atoms_move_out_from_slab_middle_A": {"W": -0.43}}, "ground_state": {"method": "r²SCAN", "program": "dft", "energy_above_hull_meV_per_atom": 7, "magnetic_order": "none"}, "notes_on_the_results": {"notes": ["Relaxing doubles the face's cell.", "It moves P atoms by up to 1.5 Å, so the values are of a face that has rearranged, and may no longer end as it was cut."]}, "run_times": {"this_property": ["The learned potential PET-OMat, first guess at the structure, which DFT may not use (12 atoms): 11 s on 4 vCPUs (AMD EPYC).", "The learned potential PET-OMat, screening and relaxations of candidate slabs, 3 runs (at most 112 atoms): from 46 s (1 face) to 3.0 min (13 faces) on 16 vCPUs (Intel Xeon), summing to 4.8 min.", "r²SCAN relaxation in a fixed cell, 3 runs (cell with vacuum): from 50 s (24 atoms, 70 k-points, 6 steps) to 3.2 min (60 atoms, 24 k-points, 7 steps) on 16 vCPUs (Intel Xeon), summing to 6.8 min.", "r²SCAN single point, 6 runs: from 25 s (24 atoms, 150 k-points, cell with vacuum) to 1.7 min (60 atoms, 54 k-points, cell with vacuum) on 16 vCPUs, summing to 4.9 min.", "Together these used 4.4 vCPU-hours.", "These runs were for 3 cuts of its faces together."]}}